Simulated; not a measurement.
{"title": "A matched pair for the selective deposition of Si: Si₂H₆, with no inhibitor, on bare Ge and on SiO₂", "precursor": "Si₂H₆ [disilane]", "series": ["Selective deposition: Si₂H₆ [disilane], with no inhibitor, on two surfaces. The first is each member in turn, and the second is amorphous SiO₂ with 4.1 OH per nm²", "Selective deposition: each precursor, with no inhibitor, on two surfaces. The first is bare Ge(100), with buckled dimers (p(2×2)), and the second is amorphous SiO₂ with 4.1 OH per nm²"], "method": "Plane-wave PAW DFT, on periodic slabs. Learned potentials quenched any glass and proposed the poses and paths, and r²SCAN+rVV10 refined the lowest, so it gives the structures, bond lengths and charges. The other functionals' energies are single points on those structures, with hybrids only where the slab has a gap. A lower pose or path may exist, and only a few sorts of first reaction were searched.", "known_errors": "Such calculations failed our test of whether they predict a measured selectivity. A kinetic rule, which we fixed beforehand, turned their energies into a call of growth on one surface, on the other, or with no selectivity. It was right for 22 of 50 published cases (44%), where always saying “no selectivity” is right for 25. Of the 25 selective cases it got 6 and had 3 backwards, and it called 9 of the other 25 selective. Where all the functionals agreed it was right for 19 of 38. On 24 further cases it got 11, as does that same guess. This tests the slabs, the energies and that rule together, and says nothing of any one energy's accuracy. The simpler comparisons of rates that are given here weren't tested themselves, and neither they nor the methods' agreement should be read as a forecast of whether or where a film grows. Each surface is one small, ideal patch, which is taken to stay as it is. A rate is that of the most reactive site that was found, however scarce, so a face with few such sites can seem as reactive as one with many. Steps, grain boundaries, dirt, later reactions, the precursor's decomposition in the gas and the growth of nuclei are left out, so a ratio of first steps' rates isn't a film's selectivity. This method's transition states missed our check against measurements: r²SCAN+rVV10 put 18 of 19, mostly of small molecules on silicon and metals, lower against the gas than experiments do, and was off by 0.38 eV on average (76% of their mean size, or 3.7 decades in a rate at 250 °C), and rev-vdW-DF2 by 0.30 eV (59%). A second check judged r²SCAN+rVV10's mean errors by pass marks that we fixed beforehand. Its measurements are mostly of small molecules, and its desorptions mostly of weakly bound ones, near 200 K. The 55 free-energy barriers to desorption from metals were 22% off, mostly too high, which passes, but is no better than guessing one value for all (rev-vdW-DF2 was 30% off, mostly too low, and misses). Without Au and Ag r²SCAN+rVV10's error is 32%, which would miss. The 31 on bare oxides and graphite were 18% off, which passes (rev-vdW-DF2 was 29% off, and misses). The 20 prefactors of desorption were 1.5 decades off, mostly too high, which only just passes, but is no better than guessing one value for all. The 16 free-energy barriers to a first reaction on metals were 26% off, mostly too low, which misses (rev-vdW-DF2 was 26% off, mostly too low, and misses). The 14 free-energy barriers to a layer's decomposition on metals were 51% off, mostly too high, which misses, and is no better than guessing one value for all (rev-vdW-DF2 was 50% off, and misses). The worst was four times too high, in a perfect layer that left its fragments no free site, and 3 more layers gave no value. The 10 chances that a precursor reacts at a collision were 4.2 decades off, too high in 8, which misses, and is no better than guessing one value for all (rev-vdW-DF2 was 4.0 decades off, too high in 8, and misses). About half of those references are our estimates from the dose that saturates a face, whereas the calculation is for its best site. The 12 chances that H₂ or CH₄ reacts at a collision with a metal were 1.6 decades off, too high in 12, which passes (rev-vdW-DF2 was 1.0 decades off, too high in 10, and passes). The 43 full layers' densities were 27% off, which misses. On metals the outcome was right for 42 of 43 molecules that react on heating, and 18 of 27 that leave whole, which misses. Another 5 of its slowest cases hadn't ended. No rate was checked for a precursor of Mo, Ru or Hf, on a native oxide, or for any precursor on a layer. The SiO₂ slab isn't in its lowest form. The values here count from the slab as it was prepared, unless they say otherwise.", "definitions": "Energies are electronic ones, in eV, with no zero-point term. A binding energy, a top and a reaction energy count from the surface and the molecule apart, and are negative where they lie lower. A reaction's top is its highest saddle, or what stands in for one, and its products may lie higher still. Its barrier is that top above the whole molecule's bound state, as it's given. No barrier was searched between that state and the gas or a path's start, so the desorption barrier is taken as the binding's size. A reaction's values are those of the site where its path was followed, and its product may lie lower at another. A table of the fastest reaction's rates takes each method's own fastest at each temperature. A star marks what is bound to the surface, and ·H a molecule or ligand that has taken up a hydrogen.", "rates": {"about": "Rates are by transition-state theory, from each named method's energies on r²SCAN+rVV10's structures, with a value for each temperature. The spread is the range of the methods' logarithms. rev-vdW-DF2 and optB88-vdW are close kin, so their agreement shows little. Gases are ideal, with their translation, rigid rotation, symmetry number and spin. Calculated vibrations are r²SCAN+rVV10's harmonic ones, of the whole molecule and of the surface's light atoms that it engages. A small imaginary one counts as real, and any under 50 cm⁻¹ is raised to that. Estimated vibrations come from a rule of ours, which turns a gas's rigid motions into soft vibrations and is fitted to calculated ones, so their prefactors are only typical ones. On 919 calculated states, most of them outside that fit, it misses the free energy's thermal part by 12% on average (about 13-fold in a rate at 280 °C), and by far more with bulky ligands, so it's shifted to match a like calculated state where there is one. Every site is taken to cover 0.2 nm², to match the calculated one, to ignore its neighbours and to trap each molecule that strikes it while it's empty. Desorption follows from that by detailed balance. “At once” marks a constant over kT/h, about 10¹³ s⁻¹, where this theory fails and no spread is given. A reaction's rate is how fast an unreacted site is converted for good, if that were its only reaction. A product can fall back until its by-product leaves, or until a further step uses it up, which is assumed to take a second. Only the time that a site spends unreacted is counted, so a rate can exceed that step's. The rate includes the wait for a molecule, so it can't exceed the collisions, and methods that all reach that limit may still differ on the barrier. Tunnelling, other conformers and a weakly bound molecule's free gliding are left out, so the spread isn't the whole error. These are single steps on an ideal face, and not rates of growth.", "celsius": [400, 500, 600], "pressures_Pa": {"precursor": 10}}, "surfaces": {"bare Ge": {"is": "bare Ge(100), with buckled dimers (p(2×2))", "note": "The p(2×2) buckling stands in for the real face's closely related c(4×2).", "slab's_band_edges_from_the_vacuum_eV": {"r²SCAN+rVV10": {"highest_filled": -5.0, "lowest_empty": -4.58}, "HSE06-D3(BJ)": {"highest_filled": -5.1, "lowest_empty": -4.34}}}, "SiO₂": {"is": "amorphous SiO₂ with 4.1 OH per nm²", "note": "This is one patch of 1.5 nm² of one glass, whose sites differ from each other and from other patches'. It has strained small rings, and hollows about 5 Å deep.", "slab's_band_edges_from_the_vacuum_eV": {"r²SCAN+rVV10": {"highest_filled": -8.15, "lowest_empty": -1.93}, "HSE06-D3(BJ)": {"highest_filled": -9.09}}}}, "precursor_on_the_clean_surfaces": {"bare Ge": {"cell": "1.28 nm², 72 atoms before the gas, 2×2 k-points and 510 eV", "doubts": ["Scissions were searched for within a row of dimers. One across the trough between two rows is given only if a pose fell that way, and its top might be lower, as one molecule's was by 0.25 eV."], "whole_molecule": {"held_by": "one of its H, which bridges to the face's Ge", "shortest_distances_Å": {"its H to the face's Ge": 1.96}, "its_most_stretched_bond": "Si–H, by 4%", "binding_energy_eV": {"r²SCAN+rVV10": -0.55, "rev-vdW-DF2": -0.47, "optB88-vdW": -0.56, "HSE06-D3(BJ)": -0.74, "spread": "0.27 eV (49%)"}, "vibrations": "calculated", "desorption": {"log10_prefactor_per_second_at_500_C": 15.1, "log10_rate_constant_per_second": {"r²SCAN+rVV10": [12.0, 12.4, 12.7], "rev-vdW-DF2": [12.7, 13.0, 13.2], "optB88-vdW": [12.0, 12.4, 12.7], "HSE06-D3(BJ)": [10.7, 11.2, 11.7], "spread": [2.0, 1.8, 1.5]}}}, "fastest_reaction_by_r²SCAN+rVV10_at_500_C": {"equation": "Si₂H₆ → SiH₃* + SiH₃* (one of its paths)", "doubts": ["Some of these results are doubtful; see the notes after them."], "sort": "scission of its Si–SiH₃ bond", "lengths_at_its_top_Å": {"Si–Si, parting": 2.5, "Si–Ge, forming": 2.86}, "barrier_eV": {"r²SCAN+rVV10": 0.79, "rev-vdW-DF2": 0.82, "optB88-vdW": 0.89, "HSE06-D3(BJ)": 0.89, "spread": "0.10 eV (13%)"}, "top_eV": {"r²SCAN+rVV10": 0.23, "rev-vdW-DF2": 0.35, "optB88-vdW": 0.33, "HSE06-D3(BJ)": 0.16, "spread": "0.19 eV (83%)"}, "reaction_energy_eV": {"rev-vdW-DF2": -1.42, "optB88-vdW": -1.49, "HSE06-D3(BJ)": -1.9}, "vibrations": "calculated and estimated", "log10_prefactor_per_second_at_500_C": 11.5, "notes_on_the_results": {"doubts": ["Its saddle is DFT's version of a proposed path's top, and wasn't joined to the reactants and the product, so a higher one may lie on the way."]}}, "other_reactions": [{"equation": "Si₂H₆ → SiH₂(SiH₃)* + H*", "r²SCAN+rVV10": {"top_eV": -0.11}, "notes_on_the_results": {"doubts": ["At 500 °C its product mostly falls back."]}}, {"equation": "Si₂H₆ → SiH₃* + SiH₃* (one of its paths)", "r²SCAN+rVV10": {"top_eV": 0.36, "reaction_energy_eV": -1.98}}]}, "SiO₂": {"cell": "1.45 nm², 101 atoms before the gas, 1×1 k-points and 540 eV", "whole_molecule": {"held_by": "1 dihydrogen bond between its H and the face's H", "shortest_distances_Å": {"its H to the face's H": 1.79}, "binding_energy_eV": {"r²SCAN+rVV10": -0.51, "rev-vdW-DF2": -0.51, "optB88-vdW": -0.71, "HSE06-D3(BJ)": -0.66, "ωB97M-V": -0.56, "spread": "0.20 eV (39%)"}, "vibrations": "calculated", "desorption": {"log10_prefactor_per_second_at_500_C": 14.9, "log10_rate_constant_per_second": {"r²SCAN+rVV10": [12.4, 12.7, 13.0], "rev-vdW-DF2": [12.3, 12.7, 12.9], "optB88-vdW": [10.9, 11.4, 11.8], "HSE06-D3(BJ)": [11.2, 11.7, 12.1], "ωB97M-V": [12.0, 12.4, 12.7], "spread": [1.5, 1.3, 1.2]}}}, "fastest_reaction_by_r²SCAN+rVV10_at_500_C": {"equation": "O–H* + Si₂H₆ → O–SiH₂(SiH₃)* + H₂", "sort": "exchange of its H with the face's O–H", "lengths_at_its_top_Å": {"O–H, parting": 1.17, "Si–H, parting": 1.73, "H–H, forming": 1.04, "Si–O, forming": 1.82}, "barrier_eV": {"r²SCAN+rVV10": 1.56, "rev-vdW-DF2": 1.55, "optB88-vdW": 1.6, "HSE06-D3(BJ)": 1.67, "ωB97M-V": 1.83, "spread": "0.28 eV (18%)"}, "top_eV": {"r²SCAN+rVV10": 1.05, "rev-vdW-DF2": 1.04, "optB88-vdW": 0.9, "HSE06-D3(BJ)": 1.01, "ωB97M-V": 1.27, "spread": "0.37 eV (35%)"}, "reaction_energy_with_the_by_product_in_the_gas_eV": {"r²SCAN+rVV10": -0.98, "rev-vdW-DF2": -0.98, "optB88-vdW": -1.22, "HSE06-D3(BJ)": -1.02, "ωB97M-V": -1.03, "spread": "0.24 eV (24%)"}, "desorption_barrier_of_the_by_product_eV": {"r²SCAN+rVV10": 0.04, "rev-vdW-DF2": 0.04, "optB88-vdW": 0.06, "HSE06-D3(BJ)": 0.06, "ωB97M-V": 0.05, "spread": "0.02 eV"}, "vibrations": "calculated", "log10_prefactor_per_second_at_500_C": 10.6}, "other_reactions": [{"equation": "O–H* + Si₂H₆ → O–SiH₃* + SiH₄", "doubts": ["Some of these results are doubtful; see the notes after them."], "r²SCAN+rVV10": {"top_eV": 1.33, "reaction_energy_with_the_by_product_in_the_gas_eV": -1.11}, "notes_on_the_results": {"doubts": ["Its saddle is DFT's version of a proposed path's top, and wasn't joined to the reactants and the product, so a higher one may lie on the way."]}}]}}, "comparison": {"about": "These are calculated steps on ideal slabs, and no forecast of whether or where a film grows, even where the methods agree. A rule that we built on such steps called 22 of 50 published cases of selective deposition rightly (44%), where always saying “no selectivity” gets 25. What follows comes from the same states as the rates above. The precursor's uptake is how often an empty site gains it for at least a second. Where the bound molecule stays that long, every collision is assumed to count, less any that a calculated saddle before that state turns back. Otherwise it's the collisions times the chance of its likeliest reaction that leaves its central atom there. It has a range where a product can fall back or carry that atom off, or where the whole molecule, if it ignored its neighbours, would fill most sites but leaves within a second, as the further step that uses that state up takes a second or no time. Where r²SCAN+rVV10 has a by-product leave within that second, its calculated exit is the further step, and gives no range.", "log10_of_the_precursor's_uptake_on_bare Ge_over_that_on_SiO₂": {"r²SCAN+rVV10": ["6.9 to 8.7", "5.0 to 7.7", "4.1 to 6.9"], "rev-vdW-DF2": ["4.8 to 7.2", "3.7 to 6.3", "2.9 to 5.7"], "optB88-vdW": ["3.8 to 6.1", "3.1 to 5.4", "2.2 to 4.8"], "HSE06-D3(BJ)": ["7.4 to 8.5", "5.3 to 7.5", "4.4 to 6.7"], "spread": [3.6, 2.3, 2.2]}, "at_500_C": "By r²SCAN+rVV10, on bare Ge the precursor is taken up by reacting (Si₂H₆ → SiH₃* + SiH₃* (one of its paths)), at about 10^-2 s⁻¹, or at about 10^1 s⁻¹ if the product of another path (Si₂H₆ → SiH₂(SiH₃)* + H*), which can fall back, is used up at once. On bare Ge part of that reaction's way has no calculated top, so the rate may be too high. On bare Ge that reaction may have an easier way than the one that is given, so the rate may be too low. On SiO₂ the precursor is taken up by reacting (O–H* + Si₂H₆ → O–SiH₂(SiH₃)* + H₂), at about 10^-7 s⁻¹. Its calculated uptake is at least tenfold faster on bare Ge by all 4 methods."}}